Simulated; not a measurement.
{"formula": "MgCd2Se3", "space_group": "Imm2", "property": "refractive index and optical absorption", "method": {"name": "r²SCAN+rVV10 by independent particles, moved to HSE06's gap, without excitons, local fields, phonons or spin–orbit coupling", "program": "dft", "known_error": "In our tests on 54 crystals with direct gaps over 1.2 eV, it missed the refractive index measured below the gap by 3% on average, while Abbe numbers were about a quarter too high, and absorption near the edge was often only half the measured."}, "notes": ["The onsets share the error of HSE06's gap. In our tests on 150 semiconductors to which it gave 1 to 4 eV, HSE06 missed the measured gap by 0.3 eV on average, and was up to about 1 eV too narrow in ionic ones.", "The remaining notes are on the crystal's structure and ground state.", "The gap in r²SCAN+rVV10 is typically 20 to 30% too narrow, by our tests."], "caution": "Some of these results are doubtful; see the notes after them.", "values": {"refractive_index_at_long_wavelengths": 2.33, "electronic_permittivity": 5.43, "refractive_index_at_589_nm": 2.56, "refractive_index_at_589_nm_by_polarisation": {"along a": 2.58, "along b": 2.55, "along c": 2.54}, "birefringence_at_long_wavelengths": 0.003, "birefringence_at_589_nm": 0.035, "abbe_number": null, "onset_of_direct_absorption_at_1_per_μm_eV": 2.22, "onset_above_band_gap_eV": 0.05, "onset_of_direct_absorption_at_10_per_μm_eV": 3.39, "direct_absorption_at_589_nm_per_μm": 0, "efficiency_of_an_ideal_solar_cell_0.5_μm_thick_by_direct_absorption_percent": 17.7}, "structure": {"cell": {"a": 4.277, "b": 12.811, "c": 6.036}, "sites": [["Mg", "2a", 0, 0, 0], ["Cd", "4d", 0, 0.3343, 0.0033], ["Se", "2b", 0, 0.5, 0.2653], ["Se", "4d", 0, 0.1627, 0.2462]], "relaxed_in": "r²SCAN+rVV10", "starting_structure": "a calculated one from the Alexandria database"}, "ground_state": {"method": "r²SCAN+rVV10", "program": "dft", "energy_above_hull_meV_per_atom": 9, "magnetic_order": "none"}, "notes_on_the_results": {"notes": ["Every transition is moved up by 0.47 eV, which makes the least direct gap 2.16 eV, as in HSE06. That is also its band gap.", "The transition across r²SCAN+rVV10's least direct gap, at Γ, is allowed: its Kane energy 2|p|²/m is 3.5 eV, as a mean over polarisations (10 along a, 0.00 along b and 0.00 along c). Another strong transition lies only 0.05 eV higher, and isn't counted.", "The polarisations' onsets lie close together: their spread, from where one reaches 1 per μm to where all do, is 0.07 eV.", "Up to 9 eV, the mean ε₂, smoothed, has peaks of 5.6 at 5.1 eV, 9.9 at 5.9 eV, 6.9 at 7.4 eV and 8.5 at 8.1 eV.", "The mean index rises by 0.1414 from 656 to 486 nm, for an Abbe number of 11.0, which doesn't count, since the crystal absorbs at or near those wavelengths.", "Sunlight (AM1.5G) offers 11.3 mA/cm² above the band gap of 2.16 eV, of which a film 500 nm thick on a mirror, with no reflection at its front, absorbs 10.3. With only the radiative loss of a perfect absorber with that gap, a film's efficiency would be 17.7%.", "Spin–orbit coupling, which is left out, narrows the band gap by 0.10 eV, and may move the onsets by as much. The absorption at 589 nm could then be much stronger."]}, "run_times": {"this_property": ["HSE06 single point (6 atoms, 72 k-points): 26 s on 16 vCPUs (AMD EPYC).", "r²SCAN+rVV10 single point with independent-particle optics, 2 runs (6 atoms, 120 k-points): 18 s (1 k-point for the optics, 12 empty bands) and 2.1 min (31 empty bands) on 4 vCPUs (AMD EPYC).", "Together these used 16 vCPU-minutes."]}}